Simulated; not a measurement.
{"formula": "WO3", "space_group": "P2_1/c", "property": "point defect", "of": {"defect": "interstitial B"}, "method": {"name": "HSE06 supercell at one k-point, with the atoms relaxed from where r²SCAN left them after a search in PBEsol, and corrected for its size", "program": "VASP 6.6.1, with our DFT code for the band gap and the permittivities, and pydefect 0.10.1 for the correction", "known_error": "This sort of defect wasn't checked systematically, but donors' levels deeper than 0.1 eV were 0.3 eV from measured ones on average, and anion vacancies' 0.5 eV; those tests had no relaxation in the hybrid. This method failed a later check on impurities of many sorts, though it would have passed without the cases in Ge. It missed 11 of 52 measured levels, and we allowed at most a fifth. With each missed one put at a band edge, it was off by 17% of the gap on average, and a guess of mid-gap by 24%. That leaves out 54 more, which it hadn't settled or hadn't been run for. Of the 33 in hosts other than Ge it missed 2, and was off by 9%, against that guess's 24%."}, "notes": ["Charges from +3 to +1 were calculated, in a supercell of 64 atoms whose images lie 10.4 Å apart. There, at one mean-value k-point, away from Γ, VASP relaxed 13 defect structures with PBEsol, and then, with r²SCAN, the best at each charge that the defect held. A relaxation stops, often at its first step in the second functional, once it is predicted to gain under 4 meV more in the first or 8 meV in the second, and that gain is counted. One that runs out of steps may have up to 50 meV left. The size correction (after Kumagai and Oba) uses a static permittivity of 10 to 60 by axis.", "Only its likeliest places were calculated, so a lower one may have been missed. Only the nearest neighbours are listed, so longer bonds may be left out.", "In such a compound of W, HSE06's gap may be too wide as well as too narrow, and the levels' depths err with it.", "The remaining notes are on the crystal's structure and ground state.", "The gap in r²SCAN is typically 20 to 30% too narrow, by our tests."], "caution": "Some of these results are doubtful; see the notes after them.", "structure": {"cell": {"a": 5.285, "b": 5.193, "c": 7.742, "beta": 91.37}, "sites": [["W", "4e", 0.2458, 0.2351, 0.2139], ["O", "4e", 0.0395, 0.5372, 0.2827], ["O", "4e", 0.2482, 0.1849, 0.4941], ["O", "4e", 0.4687, 0.5315, 0.7173]], "relaxed_in": "r²SCAN", "starting_structure": "a calculated one from the Materials Project"}, "values": {"host_band_gap_eV": 3.08, "stable_charges": null, "transition_levels": [{"charges": "+3/+2", "above_valence_band_eV": null, "below_conduction_band_eV": null}, {"charges": "+2/+1", "above_valence_band_eV": null, "below_conduction_band_eV": null}, {"charges": "+1/0", "above_valence_band_eV": null, "below_conduction_band_eV": null}]}, "ground_state": {"method": "r²SCAN", "program": "our DFT code", "energy_above_hull_meV_per_atom": 0, "magnetic_order": "none"}, "notes_on_the_results": {"notes": ["VASP then relaxed the perfect cell and two of the defect's structures in HSE06, on the same lattice. The perfect cell's atoms moved by up to 0.05 Å, which gained 0.16 eV, and the defect's structures were given the same moves beforehand. The valence-band top is the perfect cell's highest level, moved by r²SCAN's step from its k-point to the true top. The gap of 3.08 eV is HSE06's by our DFT code on r²SCAN's structure, less the 0.01 eV by which relaxing narrowed it at the cell's k-point. These values leave out spin–orbit coupling, which narrows the ground state's gap by 0.02 eV.", "With r²SCAN, VASP also ran the states that are stable or nearly so in a larger supercell, of 160 atoms whose images lie 13.9 Å apart, but at a charge of +2, a carrier that was held in the first cell didn't stay localised there. So they all keep the first cell's energies, of which that state's is less sure than usual.", "As the Fermi level rises through the gap, the defect's charge seems to go from +3 to +2, then +1, then 0. (+3/+2) isn't settled: at a charge of +2, the study in r²SCAN, with self-interaction taken out, traps its electron, and the hybrid binds it less than that study does, and by under 0.6 eV if at all, starting from a structure from that study. (+2/+1) isn't settled: at a charge of +2, the study in r²SCAN, with self-interaction taken out, traps its electron, and the hybrid binds it less than that study does, and by under 0.6 eV if at all, starting from a structure from that study. (+1/0) isn't settled: at a charge of +1, a further electron may well be held like the one before it, but this method can't show by how much. It isn't known whether the defect can turn negative.", "Counting from the valence-band top, the study from r²SCAN's energies, in HSE06's gap of 3.09 eV on r²SCAN's structure, has (+3/+2) at 2.72 eV; (+2/+1) not settled; (+1/0) not settled. That study's energy at a charge of +2 isn't plain r²SCAN's, whose self-interaction tends to spread a carrier. The trapped electron's energy is taken from its orbital, as calculated in the same structure without that carrier. Not all of that study's levels are settled.", "At a charge of +3, it has 3 O at 1.38 Å.", "The defect's own relaxation in HSE06 gained 0.10 eV at +3. With self-interaction taken out, the study in r²SCAN traps an electron 0.36 eV from the conduction-band bottom, at a charge of +2. Methods can differ by half an eV or more on such a carrier, even on one structure.", "These further numbers aren't settled. A state at a charge of +2 isn't counted, since a carrier is bound less than in r²SCAN with its self-interaction taken out. If it is counted, then by HSE06's own states, at +3 and +2, (+3/+2) lies 0.23 eV below the conduction-band bottom.", "This defect has no settled list of stable charges in HSE06 or DD-RSH-CAM, so the functionals aren't compared on those, or on whether it has donor or acceptor levels. No level has a value in two of them. These results aren't independent: each hybrid starts from r²SCAN's structures and spins and tries no other charge, and r²SCAN takes HSE06's band edges."]}, "run_times": {"this_property": ["Our DFT code, r²SCAN single point (16 atoms, 48 k-points): 5 s on 4 vCPUs (AMD EPYC).", "Our DFT code, HSE06 single point with band energies (16 atoms, 48 k-points, bands at 4 k-points): 72 s on 16 vCPUs (Intel Xeon).", "Our DFT code, r²SCAN single point with band energies (16 atoms, 96 k-points, bands at 4 k-points): 7 s on 4 vCPUs (AMD EPYC).", "Our DFT code, r²SCAN DFPT Γ-point phonons, permittivity and Born charges with their ground state (16 atoms, 72 k-points, further k-points of its own for the field's response): 84 s on 16 vCPUs (Intel Xeon).", "pydefect, finite-size charge corrections, 23 runs: 1 to 3 s each on 4 vCPUs (AMD EPYC), summing to 53 s.", "Its runs, timed or not, include those on the perfect crystal, and the semilocal search for the defect's structures."]}}